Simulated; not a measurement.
{"formula": "Pt2AgSn", "space_group": "P4/mmm", "property": "Bader charges", "method": {"name": "r²SCAN, with Bader's analysis of the density", "program": "our DFT code", "known_error": "In our tests on over 100 crystals, our DFT code's and VASP's mean charges of an element differed by 0.01 e in the median, and by about 0.3 e at most, in perchlorates, where our DFT code's match a calculation with all the electrons."}, "notes": ["A Bader charge is not an oxidation state: in a salt it's usually smaller, and in an alloy it also counts how the atoms share the space.", "Our own script averages the atoms' charges, and gives any maximum of the density on a bond between two like atoms of a non-metal or metalloid to those atoms.", "Electrons between the atoms, as in an electride, count as an atom's unless the density has a maximum there.", "The values leave out spin–orbit coupling."], "structure": {"cell": {"a": 4.132, "c": 3.951}, "sites": [["Pt", "2e", 0, 0.5, 0.5], ["Ag", "1a", 0, 0, 0], ["Sn", "1c", 0.5, 0.5, 0]], "relaxed_in": "r²SCAN", "starting_structure": "a calculated one from the Alexandria database"}, "values": {"mean_charges_e": {"Pt": -0.57, "Ag": 0.16, "Sn": 0.98}, "mean_basin_volumes_Å3": {"Pt": 18.8, "Ag": 14.7, "Sn": 15.2}}, "ground_state": {"method": "r²SCAN", "program": "our DFT code", "energy_above_hull_meV_per_atom": 100, "magnetic_order": "none"}, "run_times": {"this_property": ["Our DFT code, r²SCAN single point with Bader charges (4 atoms, 3,168 k-points): 25 s on 4 vCPUs (Intel Xeon)."]}}